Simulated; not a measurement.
{"film": "amorphous SiBCN with 8% H", "gas": "HF", "bond": "B–C", "reaction": "B–C + HF → B–F + H–C", "method": "Plane-wave PAW DFT in VASP 6.6.1, at Γ, in fixed periodic cells with one molecule and no spin. The learned potential PET-MAD, with D3(BJ), proposed paths from each bond's roomiest sides, chose the bonds that DFT repeats, and chose the optimiser's steps. r²SCAN+rVV10 converged every minimum and saddle on its own forces at 400 eV, and relaxed down both sides of each saddle. Vibrations, and the energies that an outcome or a doubt quotes, are also at those settings. The other energies are single points at those structures, at 600 eV and with harder PAW datasets for most non-metals, in r²SCAN+rVV10, r²SCAN, rev-vdW-DF2 and PBE0-D3(BJ), of which the last three may prefer other structures. The top and the products were also tried as a triplet and with opposed spins, in r²SCAN+rVV10.", "cells": "The film is modelled by 5 periodic cells, with no surface, which were chosen from 12 for a low energy and a wide gap. Each was built from chosen groups, with no dangling bond, by Wooten, Winer and Weaire's bond switching on our own rough springs, at a chosen 2.3 g/cm³, so its chemistry is assumed, and a deposited film has more defects. The learned potential PET-MAD-S 1.6 then relaxed each, with or without a brief anneal, and kept whichever of 20 or more local disturbances lowered it, and r²SCAN+rVV10 relaxed it to zero stress. Relaxing them broke a few bonds in four of the five, so their gaps and their easiest reactions may be those of defects. This record uses 3 of them, with their atoms relaxed again in VASP.", "atoms_in_a_cell": {"Si": 28, "B": 24, "N": 54, "C": 8, "H": 10}, "check_against_measurements": "These reactions missed our check against the literature, which is thin, and covers only H₂O and H₂ at Si–O, Ge–O, Si–Si and Si–N. With zero-point energies, r²SCAN+rVV10's lowest energies of reaction were 0.5 to 1.6 eV under four measured enthalpies, in silica, a sodium silicate and amorphous silicon, with one sign right. That mean error of 1.1 eV, or 530% of their size, misses both our first mark of 35% and the looser 0.3 eV that replaced it. Looking afterwards, we found each measured value between our lowest and typical ones, so these quickly made cells' most strained bonds are probably weaker than those that such measurements see. Only two of three measured orders were right, as H₂ came out harder to free from silicon than from its nitride. Two barriers met their mark of 25% on average, which says little: H₂'s release from silicon was 36% too high, and SiO₂'s typical barrier for H₂O matched a value that a model only extrapolates from the growth of cracks.", "known_errors": "In 14 such reactions of small molecules, all four functionals put the top too low against CCSD(T), by 0.16 to 0.23 eV on average (12 to 18%). So their agreement doesn't bound the error, and a rate may be 10³ to 10⁴ times too high at 25 °C, though tunnelling would raise the true one. Their energies of reaction were 0.03 to 0.05 eV off (4 to 8%). At 26 bonds in films, none of them a sulphide or selenide, our second DFT code agreed in r²SCAN+rVV10 to about 0.01 eV (1 to 2%). So did a 2×2×2 mesh, but for In₂O₃ and silicon's Si–Si, where it was 0.05 to 0.08 eV higher (3 to 13%). The search can miss the molecule's lowest pose near a bond, which leaves a barrier too low. The rest is by the learned potential. In a cell twice as wide, tops moved by 0.05 eV on average (3%) and products by 0.08 eV (13%), mostly down. The choice of random bonds leaves a typical value unsure by about 0.2 eV (11% of a top, and 27% of an energy of reaction), and a lowest value depends on these cells' few most strained bonds. In eight cases of silicon's compounds with no metal, a search with twice the effort moved no lowest or median top or energy of reaction by over 0.07 eV (7% of their mean size).", "definitions": "The molecule H–Y splits across one of the film's bonds M–X, to give M–Y and X–H. Here M is B, X is C, and Y is the molecule's F. Energies over the free gas include the strain of making room in a cell of fixed volume, which a surface would spare, and which can outweigh the bonds' own energies in a dense film or for a large molecule. The molecule reacts alone, inside the film. A second molecule, a surface, a charge or a radical can lower the barrier greatly. Other reactions, as where H goes to an atom that isn't bonded to M, weren't searched, and may be easier or end lower. These products too may lie lower once they have moved further apart. The top is the path's highest saddle, and the barrier counts from the lowest minimum found before it, which is usually the intact molecule near the bond or bound to M. Its way through the film to that minimum isn't included, and may be the slower step. The potential also proposed other forms of the molecule and of the products near the path's two ends, and the ways between those and the path weren't followed. The energy of reaction is that of the products' lowest form found. Where the film relaxed lower once the gas was taken away, energies count from that. Rates are for one bond, by harmonic transition-state theory, with no tunnelling or back reaction. Only the molecule, M, X and X's own H vibrate, none more softly than 60 cm⁻¹. A prefactor goes with the barrier as given, and so holds the zero-point term. The rate at 1 bar is the rate once there times the chance that a molecule is there, in equilibrium with an ideal gas, and free energies have each gas at 1 bar. The film needn't last at these temperatures.", "search": "The cells have 42 such bonds. The potential searched 24 at random, and 18 more whose tops or products were their cell's lowest in a quicker look at the rest. At the random ones it found the molecule splitting at another bond first at 9, a saddle at 6, other bonds reacting too or instead at 5, no path at 3 and products that didn't last at 1. Those counts aren't DFT's.", "summary_eV": {"the lowest top over the free gas": {"r²SCAN+rVV10": 0.05, "r²SCAN": 0.22, "rev-vdW-DF2": 0.12, "PBE0-D3(BJ)": 0.22, "note": "Of the 6 bonds studied, the molecule splits at another bond first at 3. By the potential, the molecule splits at another bond first at 9 of 24 random bonds, so it may have easier ways to react."}, "the barrier at the bond with the lowest top": {"r²SCAN+rVV10": 0.87, "r²SCAN": 0.88, "rev-vdW-DF2": 0.91, "PBE0-D3(BJ)": 0.96, "note": "Of the 6 bonds studied, the molecule splits at another bond first at 3. By the potential, the molecule splits at another bond first at 9 of 24 random bonds, so it may have easier ways to react."}, "the lowest energy of reaction": {"r²SCAN+rVV10": -2.4, "r²SCAN": -2.24, "rev-vdW-DF2": -2.11, "PBE0-D3(BJ)": -2.26}, "a typical top over the free gas": {"note": "Of the 3 typical bonds studied, the molecule splits at another bond first at 2."}, "a typical barrier": {"note": "Of the 3 typical bonds studied, the molecule splits at another bond first at 2."}, "a typical energy of reaction": {"r²SCAN+rVV10": -0.77, "r²SCAN": -0.61, "rev-vdW-DF2": -0.52, "PBE0-D3(BJ)": -0.7, "note": "It's over 3 bonds. The potential found a path of this reaction's own at only 6 of 24 random bonds."}}, "methods_agree_on": {"the sign of the lowest energy of reaction": true, "the sign of a typical energy of reaction": true, "the order of the bonds' tops": true, "the order of their energies of reaction": true}, "bonds": [{"cell": 1, "atoms_M_and_X": [43, 101], "chosen_for": "a low top", "outcome": "The path has one saddle. The products' lowest form is 0.79 eV under the path's own end.", "over_the_free_gas_and_the_bare_film_eV": {"before the top": {"r²SCAN+rVV10": -0.88, "r²SCAN": -0.7, "rev-vdW-DF2": -0.81, "PBE0-D3(BJ)": -0.75}, "top": {"r²SCAN+rVV10": 1.0, "r²SCAN": 1.19, "rev-vdW-DF2": 1.06, "PBE0-D3(BJ)": 1.17}, "products": {"r²SCAN+rVV10": -0.62, "r²SCAN": -0.44, "rev-vdW-DF2": -0.47, "PBE0-D3(BJ)": -0.44}}, "barrier_eV": {"r²SCAN+rVV10": 1.88, "r²SCAN": 1.89, "rev-vdW-DF2": 1.86, "PBE0-D3(BJ)": 1.92}, "r²SCAN+rVV10": {"zero-point_energies_to_add_eV": {"before the top": 0.06, "top": -0.06, "products": 0.09}, "top's_imaginary_wavenumber_with_the_rest_of_the_film_held_per_cm": 913, "bare_film": {"M's_neighbours_Å": "N 1.44, N 1.47, C 1.55", "X's_neighbours_Å": "B 1.55, B 1.59, B 1.72, Si 1.82", "angles_at_X_from_M_degrees": [93, 99, 105], "distances_Å": {"M–X": 1.55}, "Bader_charges": {"M": 2.17, "X": -2.58}, "gap_at_Γ_eV": {"r²SCAN+rVV10": 2.67, "PBE0-D3(BJ)": 4.09}}, "before the top": {"distances_Å": {"M–X": 1.55, "M–Y": 3.11, "Y–H": 0.99, "X–H": 3.07}, "Bader_charges": {"M": 2.17, "X": -2.58, "Y": -0.81, "H": 0.71}, "Y's_neighbours_Å": "H 0.99", "gap_at_Γ_eV": {"r²SCAN+rVV10": 2.67, "PBE0-D3(BJ)": 4.11}}, "top": {"distances_Å": {"M–X": 1.68, "M–Y": 1.77, "Y–H": 1.28, "X–H": 1.35}, "Bader_charges": {"M": 2.24, "X": -2.37, "Y": -0.76, "H": 0.42}, "gap_at_Γ_eV": {"r²SCAN+rVV10": 2.71, "PBE0-D3(BJ)": 4.14}}, "products": {"distances_Å": {"M–X": 2.45, "M–Y": 1.37, "Y–H": 3.85, "X–H": 1.12}, "Bader_charges": {"M": 2.34, "X": -1.96, "Y": -0.87, "H": 0.02}, "Y's_neighbours_Å": "B 1.37", "gap_at_Γ_eV": {"r²SCAN+rVV10": 2.53, "PBE0-D3(BJ)": 3.95}}, "atoms_about_M_at_the_top_Å": "B(M) 0.00 0.00 0.00; N 1.24 -0.18 0.73; N -0.48 1.35 -0.26; H(H) -0.93 -1.18 -0.10; C(X) -0.18 -1.14 -1.22; F(Y) -1.29 -0.66 1.01; B 0.61 -2.38 -0.59; Si 0.91 2.24 -0.81; Si 1.46 1.08 1.80; B 0.89 -0.22 -2.39; Si -1.92 -0.98 -1.83; Si -2.16 1.85 0.05; Si 2.43 -1.40 0.69; C 1.74 1.04 -2.06; C -2.76 0.62 -1.33; N 2.04 -2.30 -0.76; N 0.24 -3.24 0.58; N -2.74 -2.35 -1.22; N 0.73 -0.90 -3.71; N -1.95 -0.55 -3.53; H -2.43 -3.27 -1.50; B -3.69 -2.29 -0.17", "rates": {"25 °C": {"log10_prefactor_per_s": 13.9, "log10_rate_once_there_per_s": -17.9, "log10_rate_at_1_bar_per_s": -17.9, "its_range_over_the_methods": [-18.5, -17.6], "free_energy_of_reaction_eV": -0.12}, "400 °C": {"log10_prefactor_per_s": 12.9, "log10_rate_once_there_per_s": -1.2, "log10_rate_at_1_bar_per_s": -1.7, "its_range_over_the_methods": [-2.9, -1.7], "free_energy_of_reaction_eV": 0.47}, "900 °C": {"log10_prefactor_per_s": 12.7, "log10_rate_once_there_per_s": 4.6, "log10_rate_at_1_bar_per_s": 1.6, "its_range_over_the_methods": [0.8, 1.6], "free_energy_of_reaction_eV": 1.23}}}}, {"cell": 1, "atoms_M_and_X": [48, 101], "chosen_for": "a low top", "outcome": "The path has one saddle. The barrier counts from another minimum of the molecule's, which lies 0.14 eV under the path's start.", "over_the_free_gas_and_the_bare_film_eV": {"before the top": {"r²SCAN+rVV10": -0.82, "r²SCAN": -0.66, "rev-vdW-DF2": -0.78, "PBE0-D3(BJ)": -0.74}, "top": {"r²SCAN+rVV10": 0.05, "r²SCAN": 0.22, "rev-vdW-DF2": 0.12, "PBE0-D3(BJ)": 0.22}, "products": {"r²SCAN+rVV10": -2.05, "r²SCAN": -1.9, "rev-vdW-DF2": -1.77, "PBE0-D3(BJ)": -2.0}}, "barrier_eV": {"r²SCAN+rVV10": 0.87, "r²SCAN": 0.88, "rev-vdW-DF2": 0.91, "PBE0-D3(BJ)": 0.96}, "r²SCAN+rVV10": {"zero-point_energies_to_add_eV": {"before the top": 0.06, "top": -0.05, "products": 0.15}, "top's_imaginary_wavenumber_with_the_rest_of_the_film_held_per_cm": 715, "bare_film": {"M's_neighbours_Å": "N 1.46, N 1.51, C 1.59", "X's_neighbours_Å": "B 1.55, B 1.59, B 1.72, Si 1.82", "angles_at_X_from_M_degrees": [99, 116, 126], "distances_Å": {"M–X": 1.59}, "Bader_charges": {"M": 2.14, "X": -2.58}, "gap_at_Γ_eV": {"r²SCAN+rVV10": 2.67, "PBE0-D3(BJ)": 4.09}}, "before the top": {"distances_Å": {"M–X": 1.59, "M–Y": 4.45, "Y–H": 0.98, "X–H": 4.96}, "Bader_charges": {"M": 2.14, "X": -2.57, "Y": -0.82, "H": 0.74}, "Y's_neighbours_Å": "H 0.98", "gap_at_Γ_eV": {"r²SCAN+rVV10": 2.69, "PBE0-D3(BJ)": 4.12}}, "top": {"distances_Å": {"M–X": 1.72, "M–Y": 1.99, "Y–H": 1.2, "X–H": 1.35}, "Bader_charges": {"M": 2.18, "X": -2.47, "Y": -0.75, "H": 0.5}, "gap_at_Γ_eV": {"r²SCAN+rVV10": 2.74, "PBE0-D3(BJ)": 4.17}}, "products": {"distances_Å": {"M–X": 2.81, "M–Y": 1.38, "Y–H": 1.89, "X–H": 1.07}, "Bader_charges": {"M": 2.35, "X": -2.04, "Y": -0.87, "H": 0.0}, "Y's_neighbours_Å": "B 1.38", "gap_at_Γ_eV": {"r²SCAN+rVV10": 2.64, "PBE0-D3(BJ)": 4.06}}, "atoms_about_M_at_the_top_Å": "B(M) 0.00 0.00 0.00; N 1.43 0.13 -0.16; N -0.39 -0.77 1.21; H(H) -0.84 0.18 -1.36; C(X) -0.72 1.37 -0.75; F(Y) -0.83 -1.02 -1.49; Si 1.80 1.02 1.29; B -0.69 -2.19 0.96; B -0.52 2.41 0.39; B 0.66 -0.98 2.23; B 2.11 0.35 -1.39; N 0.54 2.20 1.33; B 0.29 2.25 -1.85; N 0.37 -2.90 0.28; H -2.89 -0.74 -0.78; Si -2.52 1.54 -1.17; N -3.28 0.16 -0.52; N 0.13 1.61 -3.19; H 0.12 -2.41 -2.70; N -1.11 3.75 0.36; C 1.14 3.51 -1.47; N 0.97 -2.98 -2.66; N -2.56 1.93 -2.89", "rates": {"25 °C": {"log10_prefactor_per_s": 13.9, "log10_rate_once_there_per_s": -0.7, "log10_rate_at_1_bar_per_s": -0.7, "its_range_over_the_methods": [-2.4, -0.7], "free_energy_of_reaction_eV": -1.47}, "400 °C": {"log10_prefactor_per_s": 12.9, "log10_rate_once_there_per_s": 6.4, "log10_rate_at_1_bar_per_s": 5.6, "its_range_over_the_methods": [4.4, 5.6], "free_energy_of_reaction_eV": -0.86}, "900 °C": {"log10_prefactor_per_s": 12.6, "log10_rate_once_there_per_s": 8.9, "log10_rate_at_1_bar_per_s": 5.8, "its_range_over_the_methods": [5.0, 5.8], "free_energy_of_reaction_eV": -0.07}}}}, {"cell": 2, "atoms_M_and_X": [38, 100], "chosen_for": "being typical", "outcome": "The path has one saddle.", "over_the_free_gas_and_the_bare_film_eV": {"before the top": {"r²SCAN+rVV10": -0.73, "r²SCAN": -0.58, "rev-vdW-DF2": -0.67, "PBE0-D3(BJ)": -0.65}, "top": {"r²SCAN+rVV10": 1.27, "r²SCAN": 1.44, "rev-vdW-DF2": 1.28, "PBE0-D3(BJ)": 1.47}, "products": {"r²SCAN+rVV10": -1.1, "r²SCAN": -0.97, "rev-vdW-DF2": -0.93, "PBE0-D3(BJ)": -0.98}}, "barrier_eV": {"r²SCAN+rVV10": 2.0, "r²SCAN": 2.02, "rev-vdW-DF2": 1.95, "PBE0-D3(BJ)": 2.12}, "r²SCAN+rVV10": {"zero-point_energies_to_add_eV": {"before the top": 0.07, "top": -0.05, "products": 0.12}, "top's_imaginary_wavenumber_with_the_rest_of_the_film_held_per_cm": 818, "bare_film": {"M's_neighbours_Å": "N 1.46, N 1.49, C 1.61", "X's_neighbours_Å": "B 1.61, Si 1.88, Si 1.88, Si 1.89", "angles_at_X_from_M_degrees": [102, 110, 132], "distances_Å": {"M–X": 1.61}, "Bader_charges": {"M": 2.17, "X": -2.74}, "gap_at_Γ_eV": {"r²SCAN+rVV10": 2.74, "PBE0-D3(BJ)": 4.3}}, "before the top": {"distances_Å": {"M–X": 1.61, "M–Y": 3.14, "Y–H": 1.0, "X–H": 3.28}, "Bader_charges": {"M": 2.18, "X": -2.75, "Y": -0.81, "H": 0.71}, "Y's_neighbours_Å": "H 1.00", "gap_at_Γ_eV": {"r²SCAN+rVV10": 2.76, "PBE0-D3(BJ)": 4.32}}, "top": {"distances_Å": {"M–X": 1.88, "M–Y": 1.87, "Y–H": 1.24, "X–H": 1.3}, "Bader_charges": {"M": 2.19, "X": -2.51, "Y": -0.74, "H": 0.42}, "gap_at_Γ_eV": {"r²SCAN+rVV10": 2.71, "PBE0-D3(BJ)": 4.27}}, "products": {"distances_Å": {"M–X": 2.81, "M–Y": 1.36, "Y–H": 2.45, "X–H": 1.09}, "Bader_charges": {"M": 2.34, "X": -2.12, "Y": -0.86, "H": 0.01}, "Y's_neighbours_Å": "B 1.36", "gap_at_Γ_eV": {"r²SCAN+rVV10": 2.73, "PBE0-D3(BJ)": 4.29}}, "atoms_about_M_at_the_top_Å": "B(M) 0.00 0.00 0.00; N 0.59 1.08 -0.79; N -0.76 -1.18 -0.40; H(H) 0.38 -0.20 1.51; F(Y) 1.27 -0.91 1.03; C(X) -0.39 0.84 1.64; H -0.95 -1.21 -1.41; B 0.29 1.65 -2.12; Si 2.01 2.05 -0.44; Si -1.99 1.77 1.21; Si -1.59 -2.47 0.47; Si 1.15 1.80 2.22; N 2.52 1.65 1.14; N -3.19 0.56 1.08; Si -0.91 0.18 3.33; B -2.93 -0.66 1.80; B 0.10 -2.38 2.89; N -0.20 -1.29 3.75; N 0.72 3.42 2.15; N 1.31 1.29 3.82; N -2.51 2.67 2.65", "rates": {"25 °C": {"log10_prefactor_per_s": 14.2, "log10_rate_once_there_per_s": -19.5, "log10_rate_at_1_bar_per_s": -19.5, "its_range_over_the_methods": [-21.6, -18.8], "free_energy_of_reaction_eV": -0.58}, "400 °C": {"log10_prefactor_per_s": 13.3, "log10_rate_once_there_per_s": -1.6, "log10_rate_at_1_bar_per_s": -3.4, "its_range_over_the_methods": [-5.0, -3.4], "free_energy_of_reaction_eV": -0.01}, "900 °C": {"log10_prefactor_per_s": 13.1, "log10_rate_once_there_per_s": 4.5, "log10_rate_at_1_bar_per_s": 0.6, "its_range_over_the_methods": [-0.3, 0.6], "free_energy_of_reaction_eV": 0.73}}}}, {"cell": 3, "atoms_M_and_X": [31, 99], "chosen_for": "being typical", "outcome": "By the potential, the molecule splits at another bond first, so only these products are given, as DFT relaxed them from the potential's.", "over_the_free_gas_and_the_bare_film_eV": {"products": {"r²SCAN+rVV10": -1.05, "r²SCAN": -0.89, "rev-vdW-DF2": -0.71, "PBE0-D3(BJ)": -0.98}}, "r²SCAN+rVV10": {"zero-point_energies_to_add_eV": {"products": 0.14}, "bare_film": {"M's_neighbours_Å": "N 1.44, N 1.47, C 1.57", "X's_neighbours_Å": "B 1.57, B 1.57, Si 1.83, Si 1.91", "angles_at_X_from_M_degrees": [108, 113, 114], "distances_Å": {"M–X": 1.57}, "Bader_charges": {"M": 2.14, "X": -2.72}, "gap_at_Γ_eV": {"r²SCAN+rVV10": 2.25, "PBE0-D3(BJ)": 3.82}}, "products": {"distances_Å": {"M–X": 2.77, "M–Y": 1.35, "Y–H": 2.46, "X–H": 1.07}, "Bader_charges": {"M": 2.34, "X": -2.11, "Y": -0.87, "H": -0.02}, "Y's_neighbours_Å": "B 1.35", "gap_at_Γ_eV": {"r²SCAN+rVV10": 2.75, "PBE0-D3(BJ)": 4.34}}, "atoms_about_M_in_the_products_Å": "B(M) 0.00 0.00 0.00; F(Y) -1.10 -0.67 -0.40; N 0.40 1.10 -0.76; N 0.61 -0.37 1.25; H(H) -0.65 1.40 0.84; B 1.24 0.79 1.94; Si 1.42 -1.87 0.95; B -0.36 1.64 -1.91; Si 1.62 2.20 -0.14; C(X) -1.36 1.93 1.45; N 1.40 -2.45 -0.71; H -2.17 -0.63 -2.16; B 0.22 -3.31 -0.84; N 0.54 1.52 3.06; N -1.16 -3.02 -1.24; Si -3.00 1.16 1.29; N 0.59 3.56 0.08; B -0.80 2.07 2.87; N -3.62 -0.14 0.36; N -2.30 -0.18 -3.07; Si -0.93 3.65 0.92; N -3.33 0.51 2.89; N -4.02 2.41 0.67; N -2.31 4.32 0.17; N -1.58 3.03 3.77", "rates": {"25 °C": {"free_energy_of_reaction_eV": -0.49}, "400 °C": {"free_energy_of_reaction_eV": 0.1}, "900 °C": {"free_energy_of_reaction_eV": 0.88}}}}, {"cell": 3, "atoms_M_and_X": [38, 101], "chosen_for": "a low top", "no_result": "r²SCAN+rVV10 gave no result here. The search hadn't ended after 240 DFT calculations."}, {"cell": 3, "atoms_M_and_X": [42, 100], "chosen_for": "low products", "outcome": "By the potential, the molecule splits at another bond first, so only these products are given, as DFT relaxed them from the potential's.", "over_the_free_gas_and_the_bare_film_eV": {"products": {"r²SCAN+rVV10": -2.4, "r²SCAN": -2.24, "rev-vdW-DF2": -2.11, "PBE0-D3(BJ)": -2.26}}, "r²SCAN+rVV10": {"zero-point_energies_to_add_eV": {"products": 0.14}, "bare_film": {"M's_neighbours_Å": "N 1.46, C 1.64, C 1.72", "X's_neighbours_Å": "B 1.63, B 1.64, Si 1.90, Si 1.98", "angles_at_X_from_M_degrees": [91, 117, 121], "distances_Å": {"M–X": 1.64}, "Bader_charges": {"M": 1.93, "X": -2.56}, "gap_at_Γ_eV": {"r²SCAN+rVV10": 2.25, "PBE0-D3(BJ)": 3.82}}, "products": {"distances_Å": {"M–X": 2.96, "M–Y": 1.36, "Y–H": 2.41, "X–H": 1.1}, "Bader_charges": {"M": 2.17, "X": -2.02, "Y": -0.86, "H": -0.01}, "Y's_neighbours_Å": "B 1.36", "gap_at_Γ_eV": {"r²SCAN+rVV10": 2.18, "PBE0-D3(BJ)": 3.76}}, "atoms_about_M_in_the_products_Å": "B(M) 0.00 0.00 0.00; F(Y) 0.48 0.72 1.05; N -1.33 -0.49 0.20; C 0.89 -0.27 -1.36; H(H) 0.47 -1.69 0.96; B 2.02 0.86 -1.28; Si -1.93 -1.09 -1.30; B 1.68 -1.65 -1.22; B -0.10 -0.41 -2.62; H -0.99 2.48 -0.64; N -1.45 0.11 -2.40; Si -2.31 -0.83 1.54; N 2.82 0.88 -0.11; C(X) 0.43 -2.78 0.91; N -0.91 -2.49 -1.45; N 2.78 -1.80 -0.27; B -0.43 -3.31 -0.34; H -0.02 3.04 1.76; N -1.47 -1.71 2.90; N 2.98 -0.83 2.31; Si -0.22 -3.01 2.64; Si 2.30 -3.22 0.67; N -0.35 -4.71 -0.71; N 1.28 -3.37 3.53; N 2.26 -4.84 0.05", "rates": {"25 °C": {"free_energy_of_reaction_eV": -1.85}, "400 °C": {"free_energy_of_reaction_eV": -1.27}, "900 °C": {"free_energy_of_reaction_eV": -0.51}}}}, {"cell": 3, "atoms_M_and_X": [43, 104], "chosen_for": "being typical", "outcome": "By the potential, the molecule splits at another bond first, so only these products are given, as DFT relaxed them from the potential's.", "over_the_free_gas_and_the_bare_film_eV": {"products": {"r²SCAN+rVV10": -0.15, "r²SCAN": 0.02, "rev-vdW-DF2": 0.07, "PBE0-D3(BJ)": -0.13}}, "r²SCAN+rVV10": {"zero-point_energies_to_add_eV": {"products": 0.17}, "bare_film": {"M's_neighbours_Å": "N 1.55, N 1.59, N 1.74, C 1.78", "X's_neighbours_Å": "B 1.53, B 1.56, B 1.78, Si 1.82", "angles_at_X_from_M_degrees": [81, 94, 122], "distances_Å": {"M–X": 1.78}, "Bader_charges": {"M": 2.08, "X": -2.56}, "gap_at_Γ_eV": {"r²SCAN+rVV10": 2.25, "PBE0-D3(BJ)": 3.82}}, "products": {"distances_Å": {"M–X": 2.86, "M–Y": 1.44, "Y–H": 3.4, "X–H": 1.08}, "Bader_charges": {"M": 2.28, "X": -2.08, "Y": -0.86, "H": 0.05}, "Y's_neighbours_Å": "B 1.44", "gap_at_Γ_eV": {"r²SCAN+rVV10": 2.27, "PBE0-D3(BJ)": 3.85}}, "atoms_about_M_in_the_products_Å": "B(M) 0.00 0.00 0.00; F(Y) -1.29 0.37 -0.52; N -0.55 -0.76 1.19; N 0.94 -0.81 -0.88; N 0.87 1.61 0.10; B -1.22 -1.94 0.71; B 0.82 2.06 -1.37; B -0.30 -0.55 2.54; B -0.07 2.61 0.86; Si 0.04 -2.02 -1.86; B -0.09 0.36 -2.75; Si 2.37 -1.50 -0.21; N -0.72 -2.74 -0.41; C(X) -0.48 1.78 -2.19; N 0.93 0.27 2.75; N 2.73 -0.36 1.13; B 1.87 -0.69 2.22; Si 2.71 1.19 0.40; N -0.89 -0.87 -2.73; N -1.28 3.12 0.24; Si -1.86 2.64 -1.40; N 1.14 0.38 -3.45; N 1.94 2.63 -2.11; H(H) -0.33 2.49 -2.99; H -3.69 1.28 -0.94; Si 1.74 1.96 -3.75; N -1.76 4.07 -2.41; N 0.48 2.70 -4.69; Si -0.97 1.79 -5.21; H 0.82 4.81 -3.03; N -2.38 2.68 -4.87; Si -2.63 4.05 -3.88", "rates": {"25 °C": {"free_energy_of_reaction_eV": 0.45}, "400 °C": {"free_energy_of_reaction_eV": 1.07}, "900 °C": {"free_energy_of_reaction_eV": 1.9}}}}], "run_times": ["r²SCAN+rVV10 relaxation of the film alone, in VASP, 3 runs (124 atoms): 231 to 258 s each on 16 vCPUs (AMD EPYC, Intel Xeon).", "a search for the reaction's paths with the learned potential PET-MAD and D3(BJ), 3 runs (126 atoms): 6,781 to 7,989 s each on 8 vCPUs (AMD EPYC, Intel Xeon).", "r²SCAN+rVV10 search for the saddle and its two sides, in VASP, with the learned potential PET-MAD choosing the steps, 4 runs (126 atoms): 1,462 to 13,797 s each on 16 vCPUs (AMD EPYC, Intel Xeon).", "r²SCAN+rVV10 relaxation of the products, in VASP, with the learned potential PET-MAD choosing the steps, 7 runs (126 atoms): 172 to 282 s each on 16 vCPUs (AMD EPYC, Intel Xeon).", "single points in r²SCAN+rVV10, then rev-vdW-DF2, then r²SCAN, then PBE0-D3(BJ), in VASP, 16 runs (2 to 126 atoms): 238 to 1,827 s each on 16 vCPUs (AMD EPYC, Intel Xeon).", "r²SCAN+rVV10 vibrations of the reacting atoms, by finite differences, in VASP, 18 runs (124 to 126 atoms): 470 to 1,390 s each on 16 vCPUs (AMD EPYC, Intel Xeon).", "r²SCAN+rVV10 single points with no spin, opposed spins and as a triplet, in VASP, 9 runs (126 atoms): 415 to 709 s each on 16 vCPUs (AMD EPYC, Intel Xeon).", "r²SCAN+rVV10 relaxation of the film once the gas is taken out, in VASP, with the learned potential PET-MAD choosing the steps, 6 runs (124 atoms): 181 to 583 s each on 16 vCPUs (AMD EPYC, Intel Xeon).", "r²SCAN+rVV10 relaxation and vibrations of the free gas, in VASP (2 atoms): 341 s on 16 vCPUs (Intel Xeon)."]}